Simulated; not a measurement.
{"formula": "MgHg3Te4", "space_group": "Pmn2_1", "property": "surface energy and band edges", "of": {"face": "(1 1 0)", "termination": "MgTe, with HgTe at 0.50 Å beneath it as cut"}, "method": {"name": "r²SCAN+rVV10 on a slab, with HSE06 for the band edges that are marked so", "program": "dft", "known_error": "In our tests on ten faces, ionisation energies were on average 0.4 eV off in HSE06 and 0.8 in r²SCAN, and up to 1.1 and 1.7 too low (MgO), and seven faces' affinities 0.3 and 0.4 eV off on average, and up to 0.9 and 1.2; the surface energy is untested."}, "notes": ["The cut breaks 4.4 Hg–Te (2.82 to 2.83 Å) and 2.2 Mg–Te (2.78 Å) bonds per nm², for the two new faces together.", "The slab is bare and stoichiometric. A learned potential (PET-OMat) chose its cut and starting positions, from which r²SCAN+rVV10 relaxed it, with its middle held. A reconstruction may have been missed.", "The remaining notes are on the crystal's structure and ground state.", "The ground state's band edges weren't searched for again with spin–orbit coupling, so its gap with that may be too wide. The ground state's two gaps alone don't show whether spin–orbit coupling has inverted the bands.", "With spin–orbit coupling a gap in r²SCAN+rVV10 is usually too narrow, unless the bands are inverted, so it needn't be nearer the real one than the gap without."], "caution": "Some of these results are doubtful; see the notes after them.", "values": {"surface_energy_J_per_m2": 0.29, "ionisation_energy_eV": 5.24, "electron_affinity_eV": 4.79, "ionisation_energy_hse06_eV": 5.45, "electron_affinity_hse06_eV": 4.62, "gap_at_face_eV": 0.45, "tensile_surface_stress_averaged_over_directions_N_per_m": 0.2, "outer_atoms_move_out_from_slab_middle_A": {"Mg": -0.75, "Te": 0.19}}, "structure": {"cell": {"a": 9.175, "b": 7.948, "c": 7.549}, "sites": [["Mg", "2a", 0, 0.1667, 0], ["Hg", "2a", 0, 0.834, 0.5015], ["Hg", "4b", 0.2501, 0.6662, 0.0017], ["Te", "2a", 0, 0.1676, 0.3693], ["Te", "2a", 0, 0.8371, 0.8761], ["Te", "4b", 0.2475, 0.3315, 0.8764]], "relaxed_in": "r²SCAN+rVV10", "starting_structure": "a calculated one from the Alexandria database", "slab": {"atoms": 48, "thickness_A": 18.0, "surface_cell": {"a": 7.55, "b": 12.14, "gamma": 90.0}}}, "ground_state": {"method": "r²SCAN+rVV10", "program": "dft", "energy_above_hull_meV_per_atom": 18, "magnetic_order": "none"}, "notes_on_the_results": {"notes": ["The values leave out spin–orbit coupling, which takes the crystal's gap from 0.45 to 0.21 eV, and can move both band edges. If it inverts the bands, the real face may have states that cross the gap.", "Another cut of this face gives 0.23 J/m².", "The remaining notes are on the crystal's structure and ground state.", "In r²SCAN+rVV10, a gap as narrow as this crystal's is often half the real one, or less."]}, "run_times": {"this_property": ["The learned potential PET-OMat, first guess at the structure, which DFT may not use (16 atoms): 12 s on 4 vCPUs (AMD EPYC).", "The learned potential PET-OMat, screening and relaxations of candidate slabs, 3 runs (at most 128 atoms): from 42 s (1 face) to 4.0 min (13 faces) on 16 vCPUs, summing to 5.5 min.", "r²SCAN+rVV10 relaxation in a fixed cell, 10 runs (cell with vacuum): from 32 s (32 atoms, 9 k-points, 5 steps) to 80 s (48 atoms, 6 k-points, 5 steps) on 16 vCPUs, summing to 8.5 min.", "r²SCAN+rVV10 single point, 16 runs: from 16 s (16 atoms, 80 k-points) to 70 s (48 atoms, 16 k-points, cell with vacuum) on 16 vCPUs (AMD EPYC), summing to 10 min.", "r²SCAN+rVV10 single point, 3 runs: from 48 s (16 atoms, 4×4×4 k-mesh) to 60 s (32 atoms, 6 k-points, cell with vacuum) on 4 vCPUs, summing to 2.8 min.", "r²SCAN+rVV10 single point with band energies, 5 runs (48 atoms, cell with vacuum): from 99 s (16 k-points, bands at 14 k-points) to 2.5 min (12 k-points, bands at 14 k-points) on 16 vCPUs, summing to 10 min.", "r²SCAN+rVV10 single point with band energies, 2 runs (16 atoms, 36 k-points, bands at 1 k-point): 25 to 30 s each on 4 vCPUs (AMD EPYC).", "HSE06 single point (16 atoms, 36 k-points): 34 s on 32 vCPUs (AMD EPYC).", "HSE06 single point, 5 runs (32 atoms, cell with vacuum): from 88 s to 2.9 min (both of those: 6 k-points) on 16 vCPUs (AMD EPYC), summing to 11 min.", "Together these used 13 vCPU-hours.", "These runs were for 5 cuts of its faces together."]}}